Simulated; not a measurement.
{"molecule": "TeMePh", "what": "The cross section and rate for the ionisation of methyl(phenyl)tellurium by electrons, with its polarisability, in the gas", "formula": "C7H8Te", "ligands": {"Me": "methyl", "Ph": "phenyl"}, "about": "Each species is calculated as one molecule in vacuum, in its lowest form found. Molecules are chosen to fill series, and some have never been made.", "series": ["The ions of MMePh, in the gas", "The ions of TePhX, in the gas", "The ions of TeMeX, in the gas", "The ions of TeMe₂₋ₙPhₙ, in the gas"], "method": {"structure": "The lowest form found of the neutral, a singlet, from starts that the learned potential OrbMol-v2 proposed. It was relaxed in ωB97X-D3(BJ), in PySCF.", "cross_section": "The binary-encounter-Bethe (BEB) model of Kim and Rudd (Phys. Rev. A 50, 3954), a formula with no fitted constant, on the binding and kinetic energies of Hartree–Fock orbitals from PySCF 2.15.1. Those are in def2-TZVP. The level with the largest share (94%) of the orbital that ωB97X-D3(BJ)'s ion lacks is moved to ωB97M-V's vertical ionisation energy, as is any that lies above that, and the others keep Hartree–Fock's energies, which are often too deep. The rates depend strongly on those levels, so they're rougher than the peak. It's the total over all the ions that a collision gives, but leaves out excitation followed by autoionisation. Orbitals of like energies are listed together. Atoms beyond Ne have that basis uncontracted, and SBKJC core potentials, after Huo and Kim (Chem. Phys. Lett. 319, 576). Ionisation from those cores is left out.", "on_G₀W₀'s_levels": "The same sum, on ωB97X-D3(BJ)'s orbitals in that basis, with their binding energies from PySCF's G₀W₀ (density-fitted, by analytic continuation), and with no level moved. Each estimates a band of the photoelectron spectrum, without spin–orbit coupling, though beyond about 20 eV a real band often breaks up into satellites. Levels that DFT puts deeper than 40 eV only keep DFT's energies, and are marked so. A level's make-up is Löwdin's, in the free atoms' orbitals.", "dipole_and_polarisability": "ωB97M-V without its VV10 term, in PySCF, with all electrons in x2c-TZVPPall and diffuse functions. The polarisability is the electronic part alone, from the dipole in small static fields."}, "checks_against_measurements": ["On 13 measured peak cross sections of main-group molecules (etchants, CO2 and halides of Si, Ga, Ge and Sn), BEB on Hartree–Fock's levels is off by a mean of 1.54 Å² (20.6%), and it misses the limits that were set beforehand (20% in values, 50% in their differences, and 85% of those with the right sign). Its mean signed error is -9.8%, and its largest is 3.71 Å². Its differences between related molecules are 38% off, and 10 of the 11 that are clearly not zero have the right sign. On those 13, BEB on G₀W₀'s levels is off by 22.7%, and misses the limits too. On 7 more (alcohols, oxides of nitrogen and C2H2), which are too few to judge, the two are off by 12.5% and 20.6%, or 16.1% and 19.5% with a rough value for SiMe4.", "The rates, and the cross sections away from the peak, aren't checked.", "On 240 measured photoelectron bands up to 20 eV, of 50 small closed-shell molecules with no metal (matched in order), G₀W₀ is off by a mean of 0.24 eV (1.6%) and at most 1.0 eV, which passes the limit of 3% that was set beforehand. On 58 measured first bands of closed shells, many with heavy atoms, G₀W₀ is off by a mean of 0.15 eV (1.3%) and at most 0.5 eV, which passes the limit of 3% that was set beforehand. Radicals' aren't checked.", "On 16 measured polarisabilities (of hydrides, halides, three metallocenes and OsO4), ωB97M-V is off by a mean of 0.31 Å³ (3.6%), which passes the limit of 6% that was set beforehand, as do its trends. It had no case like this one, so this counts as unchecked."], "vertical_ionisation_energy_eV": {"ωB97M-V": 7.48, "PBE0-D3(BJ)": 7.36, "r²SCAN-D4": 7.3, "B2GP-PLYP-D3(BJ)": 7.44, "CCSD(T)": 7.52}, "Hartree–Fock_orbitals_[binding_eV,kinetic_eV,electrons]": [[7.4, 17.7, 2, "moved to the ionisation energy"], [9.3, 27.9, 2], [9.9, 23.4, 2], [10.8, 21.8, 2], [12.1, 29.8, 2], [13.6, 37.2, 2], [13.9, 23.6, 2], [14.7, 33.2, 2], [15.7, 28.7, 2], [15.8, 25.2, 2], [16.2, 29.9, 2], [17.0, 33.1, 2], [17.1, 39.1, 2], [18.8, 26.4, 2], [20.6, 23.8, 2], [22.5, 38.5, 2], [22.7, 33.8, 2], [26.3, 31.6, 2], [27.7, 40.7, 4], [31.4, 38.9, 2], [306.0, 435.9, 14]], "BEB_cross_section_Å²": {"8 eV": 0.192, "10 eV": 1.08, "12 eV": 2.55, "15 eV": 4.99, "20 eV": 9.31, "30 eV": 15.4, "50 eV": 20.0, "70 eV": 20.7, "100 eV": 19.7, "200 eV": 15.2, "500 eV": 8.7, "1000 eV": 5.23}, "its_peak": {"eV": 67, "Å²": 20.7}, "BEB_rate_coefficient_for_Maxwellian_electrons_m³_per_s": {"kT = 2 eV": {"value": 1.4e-15, "with_the_methods'_highest_and_lowest_ionisation_energies": [1.4e-15, 1.5e-15]}, "kT = 3 eV": {"value": 7.8e-15, "with_the_methods'_highest_and_lowest_ionisation_energies": [7.7e-15, 8.2e-15]}, "kT = 5 eV": {"value": 3.8e-14, "with_the_methods'_highest_and_lowest_ionisation_energies": [3.8e-14, 4e-14]}, "kT = 10 eV": {"value": 1.7e-13, "with_the_methods'_highest_and_lowest_ionisation_energies": [1.7e-13, 1.7e-13]}}, "on_G₀W₀'s_levels": {"G₀W₀_levels_[binding_eV,kinetic_eV,electrons,make-up]": [[7.4, 17.8, 2, "76% Te 5p, 21% C 2p"], [9.3, 30.0, 2, "98% C 2p"], [9.7, 25.9, 2, "81% C 2p"], [10.4, 24.5, 2, "47% Te 5p, 34% C 2p"], [11.3, 30.0, 2, "62% C 2p, 25% Te 5p"], [12.3, 37.5, 2, "68% C 2p, 30% H 1s"], [12.7, 25.7, 2, "92% C 2p"], [13.4, 33.1, 2, "68% C 2p, 23% H 1s"], [14.4, 31.1, 2, "67% C 2p, 28% H 1s"], [14.7, 25.3, 2, "59% C 2p, 34% H 1s"], [14.8, 29.0, 2, "65% C 2p, 29% H 1s"], [15.1, 38.8, 2, "93% C 2p"], [15.4, 34.4, 2, "47% C 2p, 35% H 1s"], [17.0, 26.6, 2, "55% C 2p, 25% H 1s"], [18.4, 29.2, 2, "45% C 2p, 23% Te 5s"], [19.6, 39.3, 2, "51% C 2p, 30% C 2s"], [19.8, 30.5, 2, "40% C 2p, 24% C 2s"], [22.9, 33.7, 2, "51% C 2s, 28% H 1s"], [23.6, 36.8, 2, "54% C 2s, 24% C 2p"], [23.6, 42.8, 2, "59% C 2s, 27% C 2p"], [26.3, 39.4, 2, "72% C 2s"], [279.9, 435.4, 14, "99% C 1s", "DFT's"]], "BEB_cross_section_Å²": {"8 eV": 0.228, "10 eV": 1.17, "12 eV": 2.79, "15 eV": 5.66, "20 eV": 10.8, "30 eV": 17.7, "50 eV": 22.6, "70 eV": 23.1, "100 eV": 21.9, "200 eV": 16.7, "500 eV": 9.56, "1000 eV": 5.73}, "its_peak": {"eV": 65, "Å²": 23.2}, "BEB_rate_coefficient_for_Maxwellian_electrons_m³_per_s": {"kT = 2 eV": 1.5e-15, "kT = 3 eV": 8.8e-15, "kT = 5 eV": 4.4e-14, "kT = 10 eV": 1.9e-13}, "agreement": "Its first level, at 7.40 eV, is 1% below ωB97M-V's vertical ionisation energy. Its peak is 12% above that on Hartree–Fock's levels, and its rate at kT = 3 eV is 13% above theirs."}, "in_ωB97M-V": {"dipole_moment_D": 1.05, "mean_polarisability_Å³": 18.9}, "atoms_in_ωB97X-D3(BJ)_Å": "Te 0.000 0.000 0.000; C 0.154 1.975 0.746; H 0.811 2.002 1.624; H 0.600 2.579 -0.056; H -0.837 2.378 0.989; C -1.103 -0.139 2.881; C -1.603 -0.787 4.014; C -1.759 -2.173 4.025; C -1.409 -2.913 2.892; C -0.906 -2.271 1.761; C -0.750 -0.878 1.747; H -0.994 0.948 2.894; H -1.875 -0.198 4.895; H -2.151 -2.677 4.912; H -1.526 -4.001 2.889; H -0.631 -2.864 0.883", "run_times": ["ωB97X-D3(BJ) relaxations of a neutral species, with its vibrations, and its single points in four functionals and with spin–orbit coupling, and its ions at that structure, its Hartree–Fock orbitals and its dipole in small fields, in PySCF (16 atoms): 685 s on 8 vCPUs (AMD EPYC).", "ωB97X-D3(BJ) single points of a neutral and its cation, with the neutral's Hartree–Fock orbitals and G0W0 levels, in PySCF (16 atoms): 116 s on 8 vCPUs (AMD EPYC)."]}